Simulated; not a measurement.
{"formula": "Fr3AmSb2O6", "space_group": "P-3m1", "property": "band gap", "method": {"name": "HSE06, without phonons or spin–orbit coupling", "program": "our DFT code", "known_error": "We have no test on such magnets, and in our tests on four magnetic dioxides of actinides HSE06 missed the measured gap by 0.3 eV on average."}, "notes": ["The least direct gap is taken within one spin.", "With americium this gap may depend on the code: in our one test, of its diiodide, VASP's was 0.4 eV narrower than our DFT code's.", "Spin–orbit coupling, which is left out, splits the 5f bands of americium, and may change this gap markedly.", "HSE06 with spin–orbit coupling isn't set up here for magnets.", "The remaining notes are on the crystal's structure and ground state.", "Nearly all the compounds of Am and Fr from which the hull is built are copies of like elements' compounds, so a missing competing phase is likelier than usual.", "A partly filled 5f shell has several states in r²SCAN, and a calculation can end in one that is up to 0.1 eV per atom above the lowest, with another gap and another ranking of the magnetic orders. In our tests against measurement, r²SCAN bound trivalent americium too weakly, by about 0.8 eV for each Am atom, and tetravalent by 0.4. So it can make americium divalent where it really isn't.", "The ground state's moments on americium are the spins alone, without the orbital moments that spin–orbit coupling brings. In trivalent americium, the usual kind, the orbital moment cancels the spin, so americium may really have no moment.", "r²SCAN puts the filled 5f levels of americium too high and the empty ones too low, so the real gap may be much wider than r²SCAN's, as it was by 1.5 to 2 eV in our tests of three dioxides.", "The ground state's two gaps alone don't show whether spin–orbit coupling has inverted the bands.", "r²SCAN can choose the wrong magnetic order, or give one to a crystal that really has none."], "caution": "The crystal's structure or ground state is in some doubt; see the notes after the results.", "values": {"band_gap_eV": 2.9, "gap_type": "indirect", "valence_top_at": "L", "conduction_bottom_at": "H", "least_direct_gap_eV": 3.06, "least_direct_gap_at": "H", "band_gap_with_spin_orbit_eV": null}, "structure": {"cell": {"a": 6.421, "c": 8.069}, "sites": [["Fr", "1a", 0, 0, 0], ["Fr", "2d", "1/3", "2/3", 0.319], ["Am", "1b", 0, 0, 0.5], ["Sb", "2d", "1/3", "2/3", 0.7744], ["O", "6i", 0.1772, 0.8228, 0.6653]], "relaxed_in": "r²SCAN", "starting_structure": "a guess, made by putting other elements into another crystal's structure, with its cell estimated from like compounds, by learned potentials and a fit to DFT's volumes"}, "ground_state": {"method": "r²SCAN", "program": "our DFT code", "energy_above_hull_meV_per_atom": 0, "band_gap_eV": 0.61, "band_gap_with_spin_orbit_eV": 0.33, "magnetic_order": "ferromagnetic", "kind_of_order_is_decided_in_this_method": false}, "notes_on_the_results": {"notes": ["Both edges belong to the majority spin.", "The remaining notes are on the crystal's structure and ground state.", "The magnetic order is undecided, since the lowest states are too close to rank with confidence."]}, "run_times": {"this_property": ["Our DFT code, HSE06 single point with band energies, 2 runs (12 atoms, 36 k-points, bands at 3 k-points, spin-polarised): 2.3 to 2.4 min each on 32 vCPUs (AMD EPYC).", "Our DFT code, PBEsol+U single point, 2 runs (12 atoms, 18 k-points, spin-polarised): 12 s each on 4 vCPUs (AMD EPYC).", "Our DFT code, PBEsol+U search for the lowest filling of the orbitals (12 atoms, 18 k-points, spin-polarised, light settings): 66 s on 4 vCPUs (Intel Xeon).", "Together these used 2.6 vCPU-hours."]}}